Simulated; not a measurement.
{"formula": "ZnInCl3", "space_group": "P1", "property": "refractive index and optical absorption", "method": {"name": "r²SCAN+rVV10 by independent particles, moved to HSE06's gap, without excitons, local fields, phonons or spin–orbit coupling", "program": "dft", "known_error": "In our tests on 54 crystals with direct gaps over 1.2 eV, it missed the refractive index measured below the gap by 3% on average, while Abbe numbers were about a quarter too high, and absorption near the edge was often only half the measured."}, "notes": ["The onsets share the error of HSE06's gap. In our tests on 31 oxides and halides of Zn, Cd, Ga, In, Ge, Sn or Sb, HSE06's gap was nearly always narrower than the measured one, by 0.55 eV on average.", "Coordinates of k are in the reciprocal axes of the conventional cell.", "The remaining notes are on the crystal's structure and ground state.", "The gap of a halide in r²SCAN+rVV10 is typically 25 to 35% too narrow, by our tests."], "caution": "The crystal's structure or ground state is in some doubt; see the notes after the results.", "structure": {"cell": {"a": 6.306, "b": 5.942, "c": 7.115, "alpha": 82.07, "beta": 90.02, "gamma": 87.5}, "sites": [["Zn", "1a", 0, 0, 0], ["Zn", "1a", 0.4996, 0.0463, 0.6944], ["In", "1a", 0.0511, 0.6495, 0.5584], ["In", "1a", 0.5576, 0.5227, 0.1553], ["Cl", "1a", 0.0331, 0.6228, -0.0067], ["Cl", "1a", 0.3067, 0.2214, 0.4524], ["Cl", "1a", 0.3424, 0.1215, 0.9746], ["Cl", "1a", 0.5215, 0.6707, 0.6867], ["Cl", "1a", 0.8391, 0.1666, 0.7198], ["Cl", "1a", 0.8139, 0.087, 0.2444]], "relaxed_in": "r²SCAN+rVV10", "starting_structure": "a calculated one from the Open Quantum Materials Database"}, "values": {"refractive_index_at_long_wavelengths": 1.97, "electronic_permittivity": 3.89, "refractive_index_at_589_nm": 2.04, "refractive_index_at_589_nm_by_polarisation": {"at 34° from b": 2.02, "at 40° from c": 2.04, "at 27° from a": 2.06}, "birefringence_at_long_wavelengths": 0.03, "birefringence_at_589_nm": 0.034, "abbe_number": 19, "onset_of_direct_absorption_at_1_per_μm_eV": 3.99, "onset_above_band_gap_eV": 0.05, "onset_of_direct_absorption_at_10_per_μm_eV": 4.31, "direct_absorption_at_589_nm_per_μm": 0, "efficiency_of_an_ideal_solar_cell_0.5_μm_thick_by_direct_absorption_percent": 0.0}, "ground_state": {"method": "r²SCAN+rVV10", "program": "dft", "energy_above_hull_meV_per_atom": 11, "magnetic_order": "none"}, "notes_on_the_results": {"notes": ["Every transition is moved up by 0.55 eV, which makes the least direct gap 3.98 eV, as in HSE06. The band gap in HSE06 is 3.94 eV, and without phonons nothing is absorbed between the two.", "The transition across r²SCAN+rVV10's least direct gap, at a point near k = (−0.38, 0.02, 0.49), is allowed: its Kane energy 2|p|²/m is 1.66 eV, as a mean over polarisations.", "Some polarisation reaches 1 per μm at 3.98 eV, and at 4.27 eV all of them do, a spread of 0.28 eV. The first polarisation lies at 30° from a and the last along b, 90° apart.", "Up to 11 eV, the mean ε₂, smoothed by 0.1 eV, has peaks of 4.1 at 4.8 eV and 4.7 at 6.5 eV.", "The remaining notes are on the crystal's structure and ground state.", "The crystal's relaxation moved far from the starting structure."]}, "run_times": {"this_property": ["HSE06 single point with band energies (10 atoms, 24 k-points, bands at 7 k-points): 11 s on 16 vCPUs (AMD EPYC).", "r²SCAN+rVV10 single point with independent-particle optics (10 atoms, 72 k-points, 36-point k-mesh for the optics, 94 bands, k·p interpolation between the k-points): 91 s on 4 vCPUs (Intel Xeon).", "r²SCAN+rVV10 single point with independent-particle optics (10 atoms, 72 k-points, 1 k-point for the optics, 22 empty bands): 91 s on 4 vCPUs (Intel Xeon).", "Together these used 15 vCPU-minutes."]}}